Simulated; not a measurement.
{"formula": "Ca2YW2O8(AsO4)", "space_group": "I4_1/a", "property": "lattice thermal conductivity", "of": {"temperature_K": 600}, "method": {"name": "the phonons' Boltzmann equation with three-phonon, four-phonon and isotope scattering, and wave-like tunnelling between branches, on forces from r²SCAN", "program": "The DFT code, phono3py 4.13 and FourPhonon 1.3, with our own scripts for the force constants", "known_error": "In our test of r²SCAN near 300 K on 7 crystals with such strongly damped phonons, it was typically a factor of 1.4 from the measured value, and mostly too low."}, "notes": ["The conductivity is a mean over directions, for the perfect lattice as it is at 0 K, whether or not that survives to this temperature.", "The force constants were fitted to the forces in 40 randomly displaced supercells, with Born charges found by perturbation theory with r²SCAN.", "The strongest bonds set the cubic forces' share, which says little of a loosely held atom.", "The carriers' medians are weighted by the heat that each mode carries, and that of the free path needn't be the product of the other two. These medians follow whichever modes still carry the heat, so more scattering can raise them.", "Branches are counted from the lowest at each wavevector.", "The phonons' mesh has 150 wavevectors, and a listed mode's share of the heat is that of all its equivalent wavevectors together. The modes nearest Γ also stand for the longer waves that the mesh misses, so their shares, and those of the lowest frequencies, depend on the mesh.", "Tunnelling between branches is in the conductivity, and is left out of the shares of the heat and of the medians.", "The grains' walls are taken to scatter every phonon.", "An element's sites are numbered in the order in which the structure lists them.", "Wavevectors q are in the reciprocal axes of the conventional cell.", "The values leave out spin–orbit coupling.", "The remaining notes are on the crystal's structure and ground state.", "In a wide-gap oxide of Ti, V, Nb, Ta, Mo or W, the gap in r²SCAN is typically 0 to 15% below the measured edge of absorption, by our tests."], "caution": "Some of these results are doubtful; see the notes after them.", "values": {"conductivity_W_per_m_K": 1.5, "conductivity_by_axis_W_per_m_K": null, "isotopically_pure_conductivity_W_per_m_K": 1.5, "conductivity_in_100_nm_grains_W_per_m_K": 1.4, "frequency_below_which_heat_is_carried_in_100_nm_grains_cm-1": {"50%": 66, "90%": 384}, "percent_of_heat_by_the_lowest_three_branches_in_100_nm_grains": 45, "lattice_thermal_diffusivity_mm2_per_s": 0.48, "isochoric_heat_capacity_MJ_per_m3_K": 3.02, "heat_carriers": {"median_free_path_nm": 4.5, "median_speed_km_per_s": 2.3, "median_lifetime_ps": 1.8, "percent_of_heat_capacity_that_carries_half_the_heat": 1.1}, "frequency_below_which_heat_is_carried_cm-1": {"50%": 63, "90%": 367}, "percent_of_heat_by_frequency_cm-1": {"0 to 100": 72, "100 to 200": 10, "200 to 300": 5, "300 to 400": 4, "400 to 500": 2, "500 to 600": 0, "600 to 700": 0, "700 to 800": 2, "over 800": 5}, "percent_of_heat_by_branch": {"1": 15, "2": 23, "3": 9, "4": 7, "5": 5, "6": 2, "7 to 108": 39}, "modes_that_carry_the_most_heat": [{"branch": 2, "at": "q = (1/5, 0, 1/3)", "equivalent_wavevectors": 8, "frequency_cm-1": 43, "speed_km_per_s": 3.5, "lifetime_ps": 4.4, "percent_of_heat": 7.4}, {"branch": 3, "at": "q = (0, 0, 1/3)", "equivalent_wavevectors": 2, "frequency_cm-1": 17, "speed_km_per_s": 5.1, "lifetime_ps": 39, "percent_of_heat": 5.0}, {"branch": 2, "at": "q = (1/5, 0, 0)", "equivalent_wavevectors": 4, "frequency_cm-1": 42, "speed_km_per_s": 3.6, "lifetime_ps": 4.7, "percent_of_heat": 4.7}, {"branch": 2, "at": "q = (1/5, 0, 2/3)", "equivalent_wavevectors": 8, "frequency_cm-1": 45, "speed_km_per_s": 3.2, "lifetime_ps": 3.6, "percent_of_heat": 4.2}, {"branch": 1, "at": "q = (1/5, 0, 1/3)", "equivalent_wavevectors": 8, "frequency_cm-1": 31, "speed_km_per_s": 2.4, "lifetime_ps": 4.0, "percent_of_heat": 3.2}, {"branch": 1, "at": "q = (1/5, 0, 2/3)", "equivalent_wavevectors": 8, "frequency_cm-1": 36, "speed_km_per_s": 2.2, "lifetime_ps": 3.8, "percent_of_heat": 2.0}, {"branch": 8, "at": "q = (1/5, 0, 1/3)", "equivalent_wavevectors": 8, "frequency_cm-1": 79, "speed_km_per_s": 2.8, "lifetime_ps": 1.8, "percent_of_heat": 1.9}, {"branch": 5, "at": "q = (0, 0, 2/3)", "equivalent_wavevectors": 2, "frequency_cm-1": 33, "speed_km_per_s": 4.9, "lifetime_ps": 11, "percent_of_heat": 1.9}], "heat_capacity_weighted_anharmonic_linewidth_percent_of_frequency": 4.9, "cubic_forces_at_classical_thermal_displacements_percent_of_harmonic": 20, "four_phonon_percent_of_heat_carrying_phonons_scattering": 14, "tunnelling_percent_of_conductivity": 45}, "structure": {"origin_choice": 2, "cell": {"a": 5.144, "c": 33.953}, "sites": [["Ca", "8e", 0, 0.25, 0.4591], ["Y", "4a", 0, 0.25, 0.125], ["W", "8e", 0, 0.25, 0.2978], ["As", "4b", 0, 0.25, 0.625], ["O", "16f", 0.1345, 0.0089, 0.2665], ["O", "16f", 0.1592, 0.474, 0.071], ["O", "16f", 0.1852, 0.0427, 0.5976]], "relaxed_in": "r²SCAN", "starting_structure": "a measured one from the Crystallography Open Database"}, "ground_state": {"method": "r²SCAN", "program": "dft", "energy_above_hull_meV_per_atom": 0, "magnetic_order": "none"}, "notes_on_the_results": {"notes": ["The values by direction aren't settled, since the mesh of phonons is too coarse for them.", "The conductivity would be 10% higher without four-phonon scattering, and unchanged in the relaxation-time approximation.", "Our own correction for the longest sound waves, which phono3py's mesh samples poorly, has taken 2% off the conductivity.", "Tunnelling isn't calculated again for the mean values without four-phonon scattering, with one isotope of each element and in grains, but is held at 0.65 W/(m K).", "By the fitted force constants, the lowest optical mode at Γ is 41 cm⁻¹, moving the atoms mostly perpendicular to c, with 62% of its kinetic energy on W, 19% on O (13% on O1) and 14% on Ca; and the lowest mode of the waves that double the cell, at the zone-boundary point q = (0, 0, 1), is 22 cm⁻¹, moving the atoms mostly perpendicular to c, with 38% of its kinetic energy on W, 27% on O (11% on O3), 13% on As and 13% on Y. Under 40 cm⁻¹ the fit can be off by tens of cm⁻¹, and can hide a weak instability.", "At 600 K its phonons are strongly damped. Heat then also shifts their frequencies, which is left out, and can change the value by a third or more.", "A separate calculation of its harmonic spectrum, by frozen waves, found no imaginary mode at its own wavevectors."]}, "run_times": {"this_property": ["Drawing of randomly displaced supercells: 3 s on 4 vCPUs (AMD EPYC).", "r²SCAN single point, 44 runs: from 13 s (108 atoms, 4 k-points) to 52 s (180 atoms, 4 k-points) on 16 vCPUs (AMD EPYC), summing to 21 min.", "r²SCAN DFPT permittivity and Born charges with their ground state (36 atoms, 25 k-points, further k-points of its own for the field's response): 24 s on 16 vCPUs (AMD EPYC).", "phono3py and FourPhonon, phonon Boltzmann transport with three-phonon scattering and randomly sampled four-phonon processes, after a fit of force constants to given forces (36 atoms, 150 three-phonon q-points): 8.7 min on 16 vCPUs (AMD EPYC).", "Together these used 8.0 vCPU-hours."]}}